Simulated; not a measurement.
{"material": "amorphous SiO₂/largely crystalline HfO₂ with an oxide layer of 50% B and 50% Dy", "family": "dipole layers between amorphous silica and largely crystalline hafnia", "design": {"dopant": "B", "codopant": "Dy", "share": 50}, "added_cations_1e14_per_cm2": {"B": 3.63, "Dy": 3.63}, "method": "Learned potentials made this structure. NEP89 quenched the two films, and PET-MAD relaxed them, and then, with every mass set to 25 u, melted the middle of the stack at 5000 K, held it at 3200 K for 4.5 ps, cooled it to 1400 K in 9 ps and then to 100 K, and relaxed it. r²SCAN in our DFT code at 500 eV (PAW, Γ point, dipole correction) then relaxed it for up to 12 steps, towards 0.12 eV/Å. Atoms tagged 0 stayed where the potentials put them, and those tagged 2 moved as one body. The undoped stacks' and crystalline oxides' values were calculated beforehand in our DFT code, with the same PAW files. A threshold shift is the vacuum step of a blank, which is the same stack with a layer of HfO₂, less this stack's. The learned potential is poor for open 4f shells, so it melted Y in place of Dy, and only the DFT relaxation tells the two apart. There Dy is trivalent, with its 4f electrons held in the core, so their levels are left out of the gap.", "check_against_measurements": "This method missed its check: for six elements, differences between mean shifts were 0.32 V off, where 0.25 was allowed and predicting no change gives 0.44. That supports a large change's direction, and not its size. The other quantities are unchecked. No measured shift was compared for B. Measured with Dy alone, in other stacks: about −0.25 V from a 1 nm cap, of which an unknown share reached the interface (Van Elshocht et al., Journal of Vacuum Science and Technology B 27, 209, 2009).", "limits": "There is no silicon channel, gate metal or fixed charge, and the layer was put at the interface by hand. The potentials have no explicit long-range electrostatics. PET-MAD's energies favour large dipoles more than r²SCAN's do, so it probably exaggerates differences between layers. The slab's free faces can set its gap. The melt's height is fixed by an assumed volume for each oxide, which the added thickness mostly repeats.", "note": "This is one small glass. Its step scatters from glass to glass by 0.6 to 1.2 V, depending on the layer, so only the mean of many is a prediction. A state's shares are as our DFT code divides it among the atoms, and another division would give other shares.", "caution": "Some of these results are doubtful; see the notes after them.", "zero_of_the_shifts": "The blank only adds HfO₂ to HfO₂, which should shift nothing, yet its vacuum step lies 0.26 ± 0.05 V from that of the stack with no layer, for an unknown cause. So the zero of these shifts is unsure by about that much, and those from the blank were mostly more negative than the measured ones.", "threshold_shift_of_all_cells_V": {"mean": -0.361, "standard_error": 0.077, "cells": 128, "mean_from_the_stack_with_no_layer": -0.097}, "r2SCAN": {"vacuum_step_hafnia_less_silica_eV": -0.209, "slab_gap_eV": 4.353, "highest_filled_state_shares": {"O": 0.95, "Si": 0.0, "Hf": 0.04, "B": 0.0, "Dy": 0.0}, "lowest_empty_state_shares": {"O": 0.48, "Si": 0.01, "Hf": 0.38, "B": 0.0, "Dy": 0.14}, "threshold_shift_V": -1.645, "largest_force_left_eV_per_angstrom": 0.112, "dopants": {"B": {"effective_coordination_number": 2.88, "oxygen_bond_angstrom": 1.362, "share_of_its_oxygens_on_Si": 0.27, "share_of_its_oxygens_on_Hf": 0.55}, "Dy": {"effective_coordination_number": 5.4, "oxygen_bond_angstrom": 2.289, "share_of_its_oxygens_on_Si": 0.42, "share_of_its_oxygens_on_Hf": 0.67}}, "Si_O_Si_bridges": 40, "oxygens_on_one_Si": 16, "O_O_bonds": 0}, "structure_from_the_learned_potentials": {"cell_angstrom": [10.5, 10.5, 29.0], "elements": "O O O O O O O O O O Si O O Si O Si O Si Si Si O O Si O Si Si O O O O O O O O O Si Si Si Si O O O O Si Si Si Si O O O O O O Si O Si Si Si O Si Si O O O Si O O O O O O O Hf O O Hf O O O Hf Hf O Hf O Hf Hf Hf Hf O Hf O O Hf O O O Hf Hf Hf O O O O O O O O O O O O Hf Hf O Hf Hf O O O Hf O O Hf O O O O O Hf O O O O O O Hf O O Hf O O O O Hf B O O Dy Dy O O O Dy O B O O O O Dy B B O O", "tags": "00000010100110011001011100111000000101111111001101010010101110101011111111121122221111221121212211222221111222121122121111112121212212212211222211111111111111111111", "positions_angstrom": [[5.554, 1.892, 6.213], [6.562, 4.452, 5.705], [10.26, 9.547, 7.65], [0.335, 1.472, 8.769], [4.855, 10.169, 7.577], [3.696, 0.195, 5.237], [8.319, 6.256, 11.837], [0.95, 10.071, 5.323], [9.182, 5.556, 14.916], [6.982, 8.707, 7.678], [5.445, 3.518, 6.507], [1.81, 4.098, 15.228], [4.318, 3.919, 10.518], [2.313, 3.588, 6.141], [0.058, 5.784, 7.916], [3.418, 7.54, 9.522], [2.503, 4.631, 12.374], [0.138, 5.9, 6.301], [1.889, 1.726, 8.373], [6.023, 2.948, 15.979], [4.656, 7.613, 8.482], [2.038, 7.193, 8.765], [7.606, 5.198, 15.16], [7.093, 3.614, 10.101], [2.177, 0.62, 5.697], [10.296, 10.442, 8.979], [6.053, 4.934, 12.133], [1.266, 6.952, 15.836], [2.632, 0.021, 12.025], [8.821, 9.131, 5.62], [3.919, 3.954, 6.049], [5.776, 3.847, 8.097], [0.394, 7.495, 5.951], [2.238, 0.575, 7.305], [6.264, 9.827, 5.437], [6.11, 9.26, 11.503], [7.304, 8.705, 6.065], [2.616, 7.472, 16.53], [0.962, 6.052, 9.215], [6.525, 6.133, 14.442], [8.97, 10.341, 9.899], [6.545, 6.037, 9.863], [3.379, 9.064, 10.091], [3.101, 4.911, 10.899], [7.601, 5.665, 6.147], [6.919, 4.729, 8.901], [9.038, 9.971, 11.487], [8.575, 2.498, 12.637], [7.612, 5.646, 7.769], [3.614, 6.474, 10.725], [9.173, 5.46, 5.7], [9.961, 0.576, 12.296], [2.057, 3.175, 7.688], [10.387, 9.056, 6.108], [0.946, 9.853, 10.012], [5.102, 0.3, 6.093], [6.747, 6.231, 11.468], [5.566, 8.991, 8.443], [1.829, 4.82, 9.845], [2.436, 10.325, 10.402], [5.806, 3.604, 11.199], [7.103, 7.134, 5.61], [6.138, 7.702, 11.866], [1.957, 2.213, 5.274], [9.784, 6.903, 11.748], [1.336, 4.87, 5.791], [5.977, 9.511, 9.928], [9.617, 8.522, 11.802], [0.006, 9.021, 14.413], [10.429, 6.595, 10.305], [2.751, 1.26, 9.691], [7.481, 10.055, 12.04], [2.872, 8.909, 19.595], [5.412, 1.654, 15.189], [10.462, 1.388, 15.74], [1.302, 7.218, 22.231], [6.607, 2.424, 17.366], [8.479, 1.896, 20.091], [8.302, 5.852, 23.707], [10.052, 4.553, 23.336], [4.804, 1.969, 22.234], [4.804, 5.85, 23.703], [10.088, 0.756, 19.495], [7.884, 8.252, 15.574], [0.951, 4.51, 13.548], [7.788, 5.834, 18.667], [6.55, 9.802, 23.333], [6.555, 4.556, 23.334], [9.062, 0.704, 17.542], [6.686, 8.949, 19.821], [6.551, 8.329, 21.941], [3.465, 10.464, 18.488], [1.301, 1.967, 22.235], [9.676, 8.322, 17.38], [1.301, 8.658, 23.756], [8.3, 0.6, 23.71], [4.075, 0.217, 16.194], [7.679, 9.633, 17.007], [10.05, 9.804, 23.334], [3.053, 3.079, 21.95], [10.052, 3.079, 21.948], [8.299, 8.659, 23.753], [4.806, 3.409, 23.76], [2.418, 4.0, 18.571], [5.008, 10.013, 12.436], [3.595, 8.582, 15.843], [3.654, 6.204, 16.69], [4.799, 0.6, 23.706], [10.052, 8.329, 21.944], [3.052, 8.33, 21.944], [8.812, 9.617, 19.611], [8.302, 7.217, 22.229], [2.918, 1.918, 19.003], [1.274, 7.062, 20.16], [4.801, 7.218, 22.229], [3.053, 4.553, 23.336], [1.181, 2.126, 20.17], [1.303, 5.848, 23.704], [5.803, 9.708, 16.29], [6.637, 2.238, 19.295], [7.057, 4.221, 19.351], [3.548, 2.147, 17.083], [10.102, 8.031, 19.301], [1.933, 0.264, 16.065], [8.303, 3.41, 23.76], [8.215, 7.305, 20.128], [10.049, 5.8, 21.748], [2.266, 7.965, 18.027], [8.302, 1.967, 22.236], [4.718, 2.143, 19.997], [1.302, 3.407, 23.763], [3.045, 0.551, 21.749], [7.318, 5.572, 16.761], [3.052, 5.802, 21.75], [10.048, 0.551, 21.751], [9.841, 7.541, 15.461], [4.802, 8.658, 23.757], [6.549, 0.552, 21.75], [3.127, 4.213, 16.673], [4.774, 8.227, 20.081], [1.299, 0.599, 23.708], [6.554, 5.801, 21.746], [6.555, 3.08, 21.946], [3.051, 9.805, 23.334], [9.211, 1.004, 16.208], [0.985, 1.408, 17.932], [5.739, 2.258, 12.017], [1.121, 0.182, 13.98], [5.729, 7.352, 15.998], [8.203, 0.612, 15.408], [0.445, 2.589, 13.02], [0.221, 6.284, 12.896], [0.846, 4.866, 19.894], [9.792, 5.766, 18.73], [9.772, 1.993, 12.61], [6.556, 0.085, 18.764], [7.258, 3.541, 15.018], [0.909, 9.652, 19.702], [4.985, 4.148, 16.078], [6.936, 1.439, 13.541], [3.773, 10.411, 12.86], [1.007, 1.026, 16.655], [3.477, 0.188, 14.129], [6.808, 7.871, 18.101]]}, "structure_after_r2SCAN": {"cell_angstrom": [10.5, 10.5, 29.0], "elements": "O O O O O O O O O O Si O O Si O Si O Si Si Si O O Si O Si Si O O O O O O O O O Si Si Si Si O O O O Si Si Si Si O O O O O O Si O Si Si Si O Si Si O O O Si O O O O O O O Hf O O Hf O O O Hf Hf O Hf O Hf Hf Hf Hf O Hf O O Hf O O O Hf Hf Hf O O O O O O O O O O O O Hf Hf O Hf Hf O O O Hf O O Hf O O O O O Hf O O O O O O Hf O O Hf O O O O Hf B O O Dy Dy O O O Dy O B O O O O Dy B B O O", "tags": "00000010100110011001011100111000000101111111001101010010101110101011111111121122221111221121212211222221111222121122121111112121212212212211222211111111111111111111", "positions_angstrom": [[5.554, 1.892, 6.213], [6.562, 4.452, 5.705], [10.26, 9.547, 7.65], [0.335, 1.472, 8.769], [4.855, 10.169, 7.577], [3.696, 0.195, 5.237], [8.406, 6.229, 11.756], [0.95, 10.071, 5.323], [9.532, 5.097, 14.794], [6.982, 8.707, 7.678], [5.445, 3.518, 6.507], [1.974, 4.008, 15.251], [4.233, 3.96, 10.639], [2.313, 3.588, 6.141], [0.058, 5.784, 7.916], [3.404, 7.552, 9.507], [2.296, 4.813, 12.4], [0.138, 5.9, 6.301], [1.889, 1.726, 8.373], [6.215, 2.843, 16.004], [4.656, 7.613, 8.482], [2.046, 7.2, 8.712], [7.924, 4.983, 15.08], [7.031, 3.624, 10.116], [2.177, 0.62, 5.697], [10.296, 10.442, 8.979], [6.055, 4.992, 12.128], [1.461, 6.9, 15.575], [2.653, 0.051, 12.0], [8.821, 9.131, 5.62], [3.919, 3.954, 6.049], [5.776, 3.847, 8.097], [0.394, 7.495, 5.951], [2.238, 0.575, 7.305], [6.264, 9.827, 5.437], [6.15, 9.28, 11.494], [7.304, 8.705, 6.065], [2.812, 7.406, 16.316], [0.972, 6.076, 9.218], [6.931, 5.99, 14.346], [8.962, 10.398, 9.883], [6.573, 6.053, 9.853], [3.376, 9.086, 10.05], [3.005, 4.973, 10.967], [7.601, 5.665, 6.147], [6.919, 4.729, 8.901], [9.04, 10.078, 11.481], [8.596, 2.632, 12.531], [7.612, 5.646, 7.769], [3.568, 6.519, 10.735], [9.173, 5.46, 5.7], [9.963, 0.686, 12.278], [2.057, 3.175, 7.688], [10.387, 9.056, 6.108], [0.941, 9.859, 10.018], [5.102, 0.3, 6.093], [6.819, 6.241, 11.458], [5.566, 8.991, 8.443], [1.824, 4.828, 9.815], [2.437, 10.335, 10.389], [5.754, 3.647, 11.236], [7.103, 7.134, 5.61], [6.262, 7.729, 11.87], [1.957, 2.213, 5.274], [9.816, 7.006, 11.791], [1.336, 4.87, 5.791], [5.998, 9.508, 9.917], [9.55, 8.609, 11.79], [0.18, 9.234, 14.406], [10.566, 6.674, 10.398], [2.754, 1.27, 9.681], [7.477, 10.155, 12.015], [3.006, 8.752, 19.452], [5.547, 1.606, 15.181], [10.589, 1.459, 15.726], [1.464, 7.155, 22.144], [6.883, 2.246, 17.315], [8.648, 1.808, 20.01], [8.463, 5.789, 23.62], [10.214, 4.49, 23.249], [4.966, 1.906, 22.147], [4.966, 5.786, 23.616], [10.258, 0.662, 19.416], [8.094, 8.2, 15.436], [0.858, 4.626, 13.802], [7.983, 5.724, 18.579], [6.712, 9.738, 23.246], [6.716, 4.493, 23.247], [9.236, 0.605, 17.468], [6.831, 8.795, 19.703], [6.712, 8.266, 21.854], [3.6, 10.364, 18.401], [1.463, 1.904, 22.148], [9.906, 8.205, 17.22], [1.462, 8.595, 23.669], [8.461, 0.537, 23.624], [4.219, 0.142, 16.131], [7.842, 9.574, 16.906], [10.211, 9.74, 23.247], [3.214, 3.016, 21.863], [10.214, 3.016, 21.861], [8.46, 8.596, 23.666], [4.967, 3.346, 23.674], [2.632, 3.957, 18.522], [5.003, 9.967, 12.391], [3.735, 8.57, 15.665], [3.858, 6.145, 16.445], [4.96, 0.537, 23.619], [10.214, 8.266, 21.857], [3.213, 8.267, 21.857], [8.978, 9.507, 19.465], [8.463, 7.154, 22.142], [3.086, 1.831, 18.952], [1.467, 7.008, 20.049], [4.962, 7.154, 22.142], [3.215, 4.49, 23.249], [1.346, 2.079, 20.1], [1.464, 5.785, 23.618], [5.972, 9.608, 16.172], [6.81, 2.127, 19.247], [7.194, 4.121, 19.221], [3.735, 2.082, 17.045], [10.265, 7.931, 19.154], [2.068, 0.307, 15.994], [8.464, 3.347, 23.674], [8.369, 7.214, 20.027], [10.211, 5.737, 21.662], [2.469, 7.83, 17.843], [8.464, 1.903, 22.149], [4.887, 2.055, 19.923], [1.463, 3.344, 23.677], [3.206, 0.488, 21.663], [7.728, 5.45, 16.646], [3.214, 5.739, 21.663], [10.209, 0.488, 21.664], [10.074, 7.629, 15.194], [4.963, 8.594, 23.67], [6.711, 0.488, 21.663], [3.346, 4.145, 16.653], [4.921, 8.101, 19.978], [1.46, 0.536, 23.621], [6.715, 5.738, 21.659], [6.716, 3.017, 21.86], [3.212, 9.741, 23.247], [9.359, 0.976, 16.152], [1.138, 1.38, 17.897], [5.722, 2.306, 12.07], [1.244, 0.458, 13.93], [6.005, 7.235, 15.844], [8.359, 0.589, 15.335], [0.436, 2.676, 13.122], [0.139, 6.601, 13.114], [1.053, 4.786, 19.854], [9.984, 5.664, 18.694], [9.788, 2.117, 12.6], [6.717, -0.056, 18.677], [7.419, 3.379, 14.969], [1.074, 9.555, 19.568], [5.27, 4.102, 16.212], [7.037, 1.493, 13.503], [3.81, 10.444, 12.82], [1.144, 1.045, 16.611], [3.561, 0.309, 14.071], [6.972, 7.726, 17.959]]}, "notes_on_the_results": {"known_limit": "Where our DFT code holds a lanthanide's 4f shell in the core, it uses pslibrary's PAW files with an added f projector. That projector was set by agreement with VASP, so a repeat in VASP isn't wholly independent. "}, "run_times": ["melt and quench of 2 cells with the learned potential PET-MAD, 64 runs (164 atoms): 2,063 to 5,415 s each on 4 vCPUs (AMD EPYC, Intel Xeon).", "r²SCAN relaxation in our DFT code, 128 runs (164 atoms): 121 to 945 s each on 16 vCPUs (AMD EPYC, Intel Xeon).", "HSE06 single point in our DFT code, 4 runs (164 atoms): 488 to 1,310 s each on 16 vCPUs (AMD EPYC, Intel Xeon)."]}